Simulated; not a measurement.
{"formula": "SrMgAg4Al2", "space_group": "R-3m", "property": "relaxed structure and formation energy", "method": {"name": "r²SCAN", "program": "dft", "known_error": "On alloys and other crystals with few anions or none in our tests, it missed measured formation enthalpies by 0.05 eV per atom and volumes by 1.5% on average. Its competing phases and elements may have used any of our builds. Put on one zero, their energies agreed within 0.13 meV per atom in nine of ten, but about one magnetic run in fifty ended in another state."}, "notes": ["A learned potential took the relaxation's first steps, and DFT finished it. No distortion of lower symmetry was looked for, except any that an order of spins or orbitals brings, so the crystal may be unstable against one.", "The hull is built from a list of measured and predicted phases of these elements, in the same method. Most of those were relaxed by a learned potential and then loosely by DFT, which in a few left the potential's cell as it was.", "In our tests the cohesive energies of 22 transition metals missed by 0.4 eV per atom on average, and a compound carries its elements' errors in proportion.", "The states at the Fermi level are averaged over about 0.1 eV.", "A label such as Ag1 counts that element's sites, in the structure's order.", "The formation energy is relative to fcc Sr (ferromagnetic in r²SCAN, unlike the real metal; the moments lower that metal by about 8 meV per Sr atom), hcp Mg, fcc Ag and fcc Al.", "Our list of phases has no other structure of this formula, so none was compared."], "structure": {"cell": {"a": 4.528, "c": 27.852}, "sites": [["Sr", "3a", 0, 0, 0], ["Mg", "3b", 0, 0, 0.5], ["Ag", "6c", 0, 0, 0.1302], ["Ag", "6c", 0, 0, 0.4057], ["Al", "6c", 0, 0, 0.2379]], "relaxed_in": "r²SCAN", "before_relaxation": {"source": "a calculated one from the Alexandria database", "space_group": "R-3m", "cell": {"a": 4.593, "c": 27.573}, "sites": [["Sr", "3a", 0, 0, 0], ["Mg", "3b", 0, 0, 0.5], ["Ag", "6c", 0, 0, 0.1295], ["Ag", "6c", 0, 0, 0.4039], ["Al", "6c", 0, 0, 0.2385]]}}, "values": {"formation_energy_eV_per_atom": -0.165, "energy_above_hull_meV_per_atom": 96, "cohesive_energy_eV_per_atom": 2.94, "band_gap_eV": 0.0, "states_at_fermi_level_per_eV_per_atom": 0.38, "unenhanced_sommerfeld_coefficient_mJ_per_K2_per_mol_of_atoms": 0.89, "density_g_per_cm3": 6.02, "volume_Å3_per_atom": 20.61, "magnetic_order": "none", "dimensions_of_bonding": 3, "is_polar": false, "nearest_neighbours_Å": {"Mg–Ag": 2.63, "Ag–Al": 2.69, "Sr–Ag": 3.3}, "neighbours": {"Sr": "8 Ag (6 at 3.30 and 2 at 3.63 Å) and 6 Al at 3.73 Å", "Mg": "8 Ag (2 at 2.63 and 6 at 2.81 Å) [cube]", "Ag1": "4 Al (3 at 2.79 and 1 at 3.00 Å), 3 Mg at 2.81 Å, 6 Ag (3 at 3.07 and 3 at 3.31 Å) and 1 Sr at 3.63 Å", "Ag2": "1 Mg at 2.63 Å, 3 Al at 2.69 Å, 3 Ag at 3.07 Å and 3 Sr at 3.30 Å", "Al": "7 Ag (3 at 2.69, 3 at 2.79 and 1 at 3.00 Å), 3 Mg at 3.28 Å and 3 Sr at 3.73 Å"}, "lowest_mixture_of_other_formulas": [{"formula": "Sr2Ag6Al3", "space_group": "R-3c", "share_of_atoms": 0.55, "formation_energy_eV_per_atom": -0.286, "structure_is_by_analogy": true}, {"formula": "Mg5Ag6Al", "space_group": "Immm", "share_of_atoms": 0.3, "formation_energy_eV_per_atom": -0.197, "structure_is_from": "Alexandria"}, {"formula": "SrAg2Al3", "space_group": "P6/mmm", "share_of_atoms": 0.15, "formation_energy_eV_per_atom": -0.302, "structure_is_from": "Alexandria"}], "energy_above_that_mixture_meV_per_atom": 96}, "notes_on_the_results": {"notes": ["No lower state came from starting with parallel spins."]}, "run_times": {"relaxation_and_ground_state": ["The learned potential PET-MAD, first guess at the structure, which DFT may not use (8 atoms): 11 s on 4 vCPUs (Intel Xeon).", "r²SCAN single point, 5 runs (8 atoms): from 7 s (50 k-points, spin-polarised) to 13 s (242 k-points, spin-polarised, light settings) on 4 vCPUs, summing to 53 s.", "r²SCAN relaxation (8 atoms, 256 k-points, 5 steps): 8 s on 16 vCPUs (AMD EPYC).", "r²SCAN single point with band energies (8 atoms, 338 k-points, bands at 156 k-points): 8 s on 16 vCPUs (AMD EPYC).", "Together these used 8.5 vCPU-minutes."]}}